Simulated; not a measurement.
{"formula": "Sr2SiO4", "space_group": "Pnma", "property": "core-level binding energy in X-ray photoemission", "of": {"line": "Sr 3d5/2"}, "method": {"name": "HSE06 without the valence electrons' spin–orbit coupling, with a core electron taken out of one atom in a supercell of 56 atoms, and the valence electrons relaxed (ΔSCF)", "program": "dft", "known_error": "In our tests without moments, this calculation in HSE06 put 15 measured lines of elements past Ti too low by 0.4 to 2.8 eV, so only differences between one element's crystals should be set against measurements."}, "notes": ["The hole leaves the supercell charged. The DFT code adds 0.72 eV for its periodic images, with the electrons' permittivity of 3.1 to 3.2 that it gives in r²SCAN.", "Counted from the valence band's top, an energy tells as much of that top as of the atom's charge, and a spectrum that is counted from the Fermi level would lie higher.", "The sites of Sr are numbered as the structure lists them, and a value without a site is the mean over its atoms.", "The energies are the calculation's own, with no measured line to set their scale. In the supercell, the DFT code's search for a lower state of the electrons was off. Satellites, vibrations and surfaces are left out.", "The remaining notes are on the crystal's structure and ground state.", "A real form can lie above another if it is made at high pressure or temperature. DFT can also misrank two forms, as r²SCAN puts rutile above anatase, and hcp Co above bcc.", "The gap in r²SCAN is typically 20 to 30% too narrow, by our tests."], "caution": "The crystal's structure or ground state is in some doubt; see the notes after the results.", "structure": {"cell": {"a": 7.076, "b": 5.601, "c": 9.82}, "sites": [["Sr", "4c", 0.0038, 0.25, 0.1965], ["Sr", "4c", 0.3449, 0.25, 0.9253], ["Si", "4c", 0.2788, 0.25, 0.5795], ["O", "4c", 0.0072, 0.25, 0.9259], ["O", "4c", 0.1844, 0.25, 0.426], ["O", "8d", 0.1982, 0.012, 0.6549]], "relaxed_in": "r²SCAN", "starting_structure": "a calculated one from the Materials Project"}, "values": {"binding_energy_from_the_valence_band_top_eV": 129.72, "binding_energy_from_the_valence_band_top_by_site_eV": {"Sr1": 129.22, "Sr2": 130.22}, "counted_from": "the valence band's top"}, "ground_state": {"method": "r²SCAN", "program": "dft", "energy_above_hull_meV_per_atom": 6, "magnetic_order": "none"}, "notes_on_the_results": {"notes": ["The same calculation in plain r²SCAN gives a mean of 131.81 eV. Part of that difference is the core's own, and alike in all of the element's crystals.", "The remaining notes are on the crystal's structure and ground state.", "The crystal lies 6 meV per atom above another structure of this formula, one from the Materials Project in space group P2_1/c."]}, "run_times": {"this_property": ["HSE06 single point (28 atoms, 16 k-points): 42 s on 16 vCPUs (AMD EPYC).", "r²SCAN DFPT permittivity and Born charges with their ground state (28 atoms, 24 k-points): 60 s on 16 vCPUs (AMD EPYC).", "pydefect, image-charge correction: 1 s on 4 vCPUs (Intel Xeon).", "HSE06 ΔSCF core-level binding energy from a ground state and a spin-polarised core-hole run, 2 runs (56 atoms, 8 k-points): 9.6 to 9.8 min each on 16 vCPUs (AMD EPYC).", "r²SCAN single point (28 atoms, 16 k-points): 6 s on 4 vCPUs (AMD EPYC).", "r²SCAN ΔSCF core-level binding energy from a ground state and a spin-polarised core-hole run, 2 runs (56 atoms, 8 k-points): 30 to 50 s each on 16 vCPUs.", "Together these used 6.0 vCPU-hours."]}}